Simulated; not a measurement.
{"material": "Pm-3n W(100) on R3m NiS(11-20)", "family": "joints between two conductors", "design": {"substrate": "NiS", "film": "W Pm-3n", "fit": 1}, "method": "One abrupt interface between two stoichiometric slabs in vacuum, at 0 K, with the film strained to the substrate. Indices are on the axes of each space group's standard setting. Each crystal was relaxed beforehand in r²SCAN+rVV10 in VASP. The learned potential PET-MAD ranked its faces and endings, and with D3 chose the arrangement, and but for magnetic metals and some other magnets set the film's thinning and inner displacements and each slab's far face, which DFT holds as they are. r²SCAN+rVV10 in our DFT code (PAW, 480 eV, dipole correction) relaxed up to 6 Å on each side of the interface, and the same atoms of each slab alone, for up to three pairs of endings. The values are those of the pair whose joined cell has the lowest energy in that DFT, once their unlike far faces are allowed for. The joined cells have the same atoms, and what one far face costs more than another is taken from single points of the same method, on slabs as wide as one repeat of the ending, which have those far faces, as the potential relaxed them, under the same top.", "check_against_measurements": {"summary": "The works were compared with published values for 30 pairs. The 6 pairs of solid elements, whose values rest on estimated surface energies, were 0.27 J/m² off (root mean square), but the 24 of a metal on a carbide, nitride or boride, mostly measured as liquid drops and then raised by 28% (the median by which the solid metals' calculated surface energies exceed their liquids' measured surface tensions), were 1.3 J/m² too high on average, and their differences hardly beat predicting none (1.15 against 1.26 J/m²). The work functions of 41 faces, nearly all of elements, were 0.31 eV off, and 0.11 eV too low on average. Works between other compounds, and the distance, are unchecked. About a fifth of the library was added after this comparison: most of its magnets, ordered alloys and semimetals, every crystal of over 24 atoms, and those with Pr, Nd or a noble gas.", "properties": {"work of separation": {"bar": "missed, with an error in a change of 1.18 J/m², against a bar of 0.45 and 1.44 for predicting no change", "least_change_taken_as_resolved": "1.45 J/m²"}, "contact potential": {"bar": "missed, with an error in a change of 0.41 eV, against a bar of 0.30 and 0.82 for predicting no change", "least_change_taken_as_resolved": "0.45 eV"}}}, "warnings": ["Nothing tests how far the two crystals would react in time, or whether this interface could be grown. Other faces, endings or oxygen contents can give very different values."], "caution": "Some of these results are doubtful; see the notes after them.", "substrate": {"formula": "NiS", "space_group": "R3m", "lattice_lengths_A": [9.471, 9.471, 3.118], "face": "(11-20)", "cells_in_the_ending": 1, "outer_planes_before_relaxing": "S, Ni at 0.3 Å, NiS at 1.6 Å, Ni at 2.8 Å", "on_the_relaxed_bare_face": "each element's outermost atom lies at a depth of 0.0 Å for S and 0.6 Å for Ni", "bare_work_function_eV": 5.51}, "film": {"formula": "W", "space_group": "Pm-3n", "lattice_lengths_A": [5.037, 5.037, 5.037], "face": "(100)", "cells_in_the_ending": 1, "outer_planes_before_relaxing": "W, W₃ at 1.3 Å, W at 2.5 Å", "note": "The lattice lengths are the unstrained crystal's, and the bare levels the strained film's.", "bare_work_function_eV": 4.44}, "fit": "4 cells of W(100) on 6 of NiS(11-20), with [001] along [1-108], in 102.3 Å² and 188 atoms; the film is strained by +4.3% and −3.4% in the plane and −0.1% along its normal", "values": {"work_of_separation_J_per_m2": 3.53, "shortest_distance_across_A": 2.34, "contact_potential_eV": -1.07}, "standard_errors": {"work_of_separation_J_per_m2": 0.03, "contact_potential_eV": 0.33, "shortest_distance_across_A": 0.01}, "definitions": {"work_of_separation_J_per_m2": "The energy to part the interface into two relaxed slabs, with the film still strained.", "shortest_distance_across_A": "The shortest distance between an atom of the substrate and one of the film.", "contact_potential_eV": "The film's work function less the substrate's, on the bare faces that join.", "standard_errors": "Rough allowances for tied endings, a field in a slab, charge in r²SCAN's bands or a semimetal's gap on the k-mesh. They aren't statistical, and leave out the method's own error."}, "search": ["the learned potential PET-MAD, with D3's dispersion, relaxed 48 placings of 6 pairs of endings, and has a work of separation of 3.74 J/m² for this one", "NiS ends, before relaxing and in one cell of its face, in S, Ni at 0.3 Å, NiS at 1.6 Å, Ni at 2.8 Å", "W ends, before relaxing and in one cell of its face, in W, W₃ at 1.3 Å, W at 2.5 Å"], "other_endings": ["in the same DFT with W ending in W₃, W at 1.3 Å, W₃ at 2.5 Å, which ranks 0.08 J/m² behind: contact potential −0.41 eV and work of separation 3.48 J/m², with a bare work function of 5.10 eV for W and W–S nearest across (its joined cell's furthest atom, of Ni, moved 2.09 Å; less sure, for a rearranged joined cell and the start of a reaction or of mixing)", "in the same DFT with NiS ending in Ni, S at 0.3 Å, S at 1.9 Å, Ni at 2.2 Å, which ranks 0.19 J/m² behind: contact potential −1.23 eV and work of separation 3.53 J/m², with a bare work function of 5.66 eV for NiS and W–S nearest across (its joined cell's furthest atom, of S, moved 1.89 Å; less sure, for a rearranged joined cell, a rearranged bare slab and the start of a reaction or of mixing)", "another pair of endings ties with the first in this ranking, so its values could have come first"], "bonding": "shortest distance across 2.34 Å (W–S, the film's atom first); contacts within 1.17 times their covalent radii and 0.7 Å of both atoms' shortest: W–S 23.5 per nm² at 2.34–2.97 Å, W–Ni 23.5 per nm² at 2.51–3.13 Å", "structure": {"cell_A": [[8.314, 5.468, 0.0], [-2.078, 10.937, 0.0], [0.0, 0.0, 38.4]], "symbols": "S Ni Ni S Ni S S Ni Ni S Ni S S Ni Ni S Ni S S Ni Ni S Ni S S Ni Ni S Ni S S Ni Ni S Ni S S Ni Ni S Ni S S Ni Ni S Ni S S Ni Ni S Ni S S Ni Ni S Ni S S Ni Ni S Ni S S Ni Ni S Ni S S Ni Ni S Ni S S Ni Ni S Ni S S Ni Ni S Ni S S Ni Ni S Ni S S Ni Ni S Ni S S Ni Ni S Ni S W W W W W W W W W W W W W W W W W W W W W W W W W W W W W W W W W W W W W W W W W W W W W W W W W W W W W W W W W W W W W W W W W W W W W W W W W W W W W W W W", "substrate_atoms": 108, "positions_from_the_learned_potential_A": [[-0.97, 11.61, 6.67], [1.59, 4.71, 7.3], [-0.12, 1.38, 8.42], [0.02, 3.53, 8.22], [2.09, 4.8, 9.77], [-0.62, 11.88, 9.99], [-0.59, 3.65, 11.57], [1.04, 2.01, 11.92], [1.04, 4.17, 13.16], [0.45, 11.83, 13.16], [1.04, 2.01, 14.41], [-0.53, 3.6, 14.76], [1.24, 1.53, 16.65], [2.01, 5.1, 16.63], [7.8, 7.57, 17.75], [0.41, 3.68, 19.23], [2.31, 4.62, 19.52], [0.13, 0.43, 19.72], [0.07, 6.14, 6.67], [0.55, 10.18, 7.3], [-1.16, 6.85, 8.42], [-1.02, 9.0, 8.22], [1.05, 10.27, 9.77], [0.42, 6.41, 9.99], [-1.63, 9.12, 11.57], [-0.0, 7.48, 11.92], [-0.0, 9.64, 13.16], [1.49, 6.36, 13.16], [-0.0, 7.48, 14.41], [-1.58, 9.14, 14.69], [0.25, 6.3, 16.31], [1.16, 9.98, 16.82], [-1.21, 6.91, 17.75], [-0.57, 9.02, 17.69], [0.82, 9.28, 19.4], [1.36, 7.11, 19.76], [3.19, 6.14, 6.67], [3.67, 10.18, 7.3], [1.96, 6.85, 8.42], [2.1, 9.0, 8.22], [4.17, 10.27, 9.77], [3.54, 6.41, 9.99], [1.49, 9.12, 11.57], [3.11, 7.48, 11.92], [3.11, 9.64, 13.16], [4.6, 6.36, 13.16], [3.11, 7.48, 14.41], [1.51, 9.02, 14.83], [3.65, 6.45, 16.34], [4.19, 10.38, 16.71], [3.01, 7.05, 18.33], [2.82, 9.28, 18.16], [3.67, 11.02, 19.45], [4.26, 5.56, 19.78], [2.15, 11.61, 6.67], [4.71, 4.71, 7.3], [0.92, 12.32, 8.42], [3.14, 3.53, 8.22], [5.2, 4.8, 9.77], [2.5, 11.88, 9.99], [2.52, 3.65, 11.57], [2.08, 12.95, 11.92], [4.15, 4.17, 13.16], [3.56, 11.83, 13.16], [2.08, 12.95, 14.41], [2.54, 3.74, 14.72], [2.33, 11.69, 16.19], [5.25, 4.77, 16.72], [1.0, 12.49, 17.72], [3.36, 3.72, 17.61], [4.46, 3.3, 19.56], [1.93, 12.14, 19.68], [6.3, 6.14, 6.67], [6.79, 10.18, 7.3], [5.08, 6.85, 8.42], [5.21, 9.0, 8.22], [7.28, 10.27, 9.77], [6.66, 6.41, 9.99], [4.6, 9.12, 11.57], [6.23, 7.48, 11.92], [6.23, 9.64, 13.16], [7.72, 6.36, 13.16], [6.23, 7.48, 14.41], [4.62, 9.19, 14.75], [6.84, 6.22, 16.26], [-0.53, 4.42, 16.75], [5.35, 7.15, 17.49], [5.88, 9.27, 17.61], [5.64, 9.82, 19.74], [6.15, 7.74, 20.11], [5.27, 11.61, 6.67], [5.75, 15.64, 7.3], [4.04, 12.32, 8.42], [4.17, 14.47, 8.22], [6.24, 15.74, 9.77], [5.62, 11.88, 9.99], [3.56, 14.59, 11.57], [5.19, 12.95, 11.92], [5.19, 15.11, 13.16], [6.68, 11.83, 13.16], [5.19, 12.95, 14.41], [3.58, 14.59, 14.78], [5.33, 12.2, 16.44], [-1.49, 10.49, 16.35], [3.59, 12.81, 17.52], [4.4, 14.62, 18.35], [6.52, 14.64, 19.41], [5.75, 12.05, 19.61], [0.75, 3.84, 31.73], [7.78, 6.92, 31.61], [6.2, 8.96, 31.61], [2.31, 1.78, 30.77], [0.22, 0.42, 29.28], [-0.29, 3.15, 29.29], [1.77, 4.52, 29.29], [2.3, 1.79, 28.12], [0.74, 3.84, 26.82], [7.77, 6.93, 26.82], [6.18, 8.96, 26.82], [2.31, 1.78, 25.54], [0.23, 0.42, 24.31], [-0.27, 3.14, 24.35], [1.77, 4.53, 24.33], [2.3, 1.77, 22.94], [0.76, 3.83, 21.75], [7.72, 6.88, 21.92], [6.25, 9.03, 22.11], [1.88, 1.91, 20.36], [4.91, 6.58, 31.73], [3.62, 4.19, 31.61], [2.04, 6.22, 31.61], [6.47, 4.52, 30.77], [4.38, 3.16, 29.28], [3.87, 5.89, 29.29], [5.93, 7.26, 29.29], [6.46, 4.52, 28.12], [4.9, 6.57, 26.82], [3.61, 4.19, 26.82], [2.03, 6.22, 26.82], [6.46, 4.52, 25.59], [4.38, 3.14, 24.32], [3.88, 5.87, 24.36], [5.93, 7.27, 24.38], [6.46, 4.52, 23.09], [4.88, 6.62, 21.82], [3.61, 4.2, 21.93], [2.07, 6.25, 21.98], [6.47, 4.53, 20.58], [1.79, 10.68, 31.73], [0.5, 8.29, 31.61], [-1.08, 10.33, 31.61], [3.35, 8.62, 30.77], [1.26, 7.26, 29.28], [0.75, 9.99, 29.29], [2.81, 11.36, 29.29], [3.34, 8.62, 28.12], [1.78, 10.68, 26.82], [0.49, 8.29, 26.82], [-1.09, 10.33, 26.82], [3.32, 8.63, 25.58], [1.25, 7.27, 24.32], [0.76, 9.98, 24.26], [2.79, 11.37, 24.29], [3.35, 8.64, 23.05], [1.78, 10.68, 21.6], [0.46, 8.29, 21.84], [-1.06, 10.3, 21.81], [3.23, 8.68, 20.52], [5.95, 13.41, 31.73], [4.66, 11.02, 31.61], [3.08, 13.06, 31.61], [-0.81, 5.89, 30.77], [5.42, 9.99, 29.28], [4.91, 12.72, 29.29], [-1.35, 8.63, 29.29], [-0.82, 5.89, 28.12], [5.94, 13.41, 26.82], [4.65, 11.03, 26.82], [3.07, 13.06, 26.82], [-0.81, 5.9, 25.57], [5.41, 10.02, 24.4], [4.91, 12.72, 24.31], [-1.35, 8.64, 24.28], [-0.81, 5.91, 22.98], [5.93, 13.37, 21.68], [4.62, 10.99, 21.94], [3.11, 13.1, 21.87], [-0.48, 5.76, 20.42]], "relaxed_positions_A": [[-0.97, 11.61, 6.67], [1.59, 4.71, 7.3], [-0.12, 1.38, 8.42], [0.02, 3.53, 8.22], [2.09, 4.8, 9.77], [-0.62, 11.88, 9.99], [-0.59, 3.65, 11.57], [1.04, 2.01, 11.92], [1.04, 4.17, 13.16], [0.45, 11.83, 13.16], [1.04, 2.01, 14.41], [-0.57, 3.67, 14.71], [1.2, 1.57, 16.66], [2.04, 4.98, 16.6], [7.74, 7.9, 17.6], [0.33, 3.7, 19.35], [2.38, 4.37, 19.49], [-0.06, 0.51, 19.87], [0.07, 6.14, 6.67], [0.55, 10.18, 7.3], [-1.16, 6.85, 8.42], [-1.02, 9.0, 8.22], [1.05, 10.27, 9.77], [0.42, 6.41, 9.99], [-1.63, 9.12, 11.57], [-0.0, 7.48, 11.92], [-0.0, 9.64, 13.16], [1.49, 6.36, 13.16], [-0.0, 7.48, 14.41], [-1.58, 9.15, 14.71], [0.41, 6.37, 16.33], [1.14, 10.02, 16.83], [-1.17, 6.94, 17.76], [-0.66, 9.07, 17.74], [0.76, 9.24, 19.47], [1.18, 7.03, 19.79], [3.19, 6.14, 6.67], [3.67, 10.18, 7.3], [1.96, 6.85, 8.42], [2.1, 9.0, 8.22], [4.17, 10.27, 9.77], [3.54, 6.41, 9.99], [1.49, 9.12, 11.57], [3.11, 7.48, 11.92], [3.11, 9.64, 13.16], [4.6, 6.36, 13.16], [3.11, 7.48, 14.41], [1.52, 9.07, 14.82], [3.69, 6.4, 16.36], [4.18, 10.24, 16.65], [2.68, 6.9, 18.2], [2.79, 9.07, 18.09], [3.39, 11.34, 19.87], [4.22, 5.34, 19.94], [2.15, 11.61, 6.67], [4.71, 4.71, 7.3], [0.92, 12.32, 8.42], [3.14, 3.53, 8.22], [5.2, 4.8, 9.77], [2.5, 11.88, 9.99], [2.52, 3.65, 11.57], [2.08, 12.95, 11.92], [4.15, 4.17, 13.16], [3.56, 11.83, 13.16], [2.08, 12.95, 14.41], [2.53, 3.73, 14.73], [2.47, 11.73, 16.29], [5.23, 4.77, 16.76], [1.0, 12.48, 17.71], [3.4, 3.66, 17.65], [4.44, 2.69, 19.55], [1.31, 11.4, 19.51], [6.3, 6.14, 6.67], [6.79, 10.18, 7.3], [5.08, 6.85, 8.42], [5.21, 9.0, 8.22], [7.28, 10.27, 9.77], [6.66, 6.41, 9.99], [4.6, 9.12, 11.57], [6.23, 7.48, 11.92], [6.23, 9.64, 13.16], [7.72, 6.36, 13.16], [6.23, 7.48, 14.41], [4.62, 9.12, 14.74], [6.8, 6.29, 16.32], [-1.04, 4.87, 16.44], [5.31, 7.08, 17.68], [5.92, 9.22, 17.66], [5.46, 9.95, 19.76], [5.37, 7.84, 19.96], [5.27, 11.61, 6.67], [5.75, 15.64, 7.3], [4.04, 12.32, 8.42], [4.17, 14.47, 8.22], [6.24, 15.74, 9.77], [5.62, 11.88, 9.99], [3.56, 14.59, 11.57], [5.19, 12.95, 11.92], [5.19, 15.11, 13.16], [6.68, 11.83, 13.16], [5.19, 12.95, 14.41], [3.6, 14.58, 14.81], [5.55, 11.93, 16.3], [-1.53, 10.52, 16.36], [4.04, 12.41, 17.78], [4.28, 14.52, 18.34], [6.4, 14.72, 19.48], [5.6, 12.11, 19.56], [0.65, 3.76, 31.82], [7.68, 6.84, 31.7], [6.1, 8.88, 31.7], [2.21, 1.7, 30.86], [0.12, 0.34, 29.37], [-0.39, 3.07, 29.38], [1.67, 4.44, 29.38], [2.2, 1.71, 28.21], [0.64, 3.76, 26.91], [7.67, 6.84, 26.91], [6.08, 8.88, 26.91], [2.2, 1.7, 25.65], [0.13, 0.34, 24.42], [-0.39, 3.08, 24.43], [1.68, 4.44, 24.4], [2.21, 1.7, 23.05], [0.62, 3.79, 21.85], [7.63, 6.83, 22.07], [6.13, 8.91, 22.05], [1.85, 1.9, 20.52], [4.81, 6.5, 31.82], [3.52, 4.1, 31.7], [1.94, 6.14, 31.7], [6.37, 4.44, 30.86], [4.28, 3.08, 29.37], [3.77, 5.81, 29.38], [5.83, 7.18, 29.38], [6.36, 4.44, 28.21], [4.8, 6.49, 26.91], [3.51, 4.11, 26.91], [1.93, 6.14, 26.91], [6.35, 4.44, 25.67], [4.27, 3.07, 24.42], [3.76, 5.81, 24.39], [5.83, 7.18, 24.44], [6.35, 4.42, 23.14], [4.76, 6.56, 21.88], [3.51, 4.07, 21.93], [1.94, 6.18, 22.0], [6.3, 4.45, 20.61], [1.69, 10.6, 31.82], [0.4, 8.21, 31.7], [-1.18, 10.24, 31.7], [3.25, 8.54, 30.86], [1.16, 7.18, 29.37], [0.65, 9.91, 29.38], [2.71, 11.28, 29.38], [3.24, 8.54, 28.21], [1.68, 10.59, 26.91], [0.39, 8.21, 26.91], [-1.19, 10.24, 26.91], [3.23, 8.54, 25.66], [1.16, 7.18, 24.4], [0.63, 9.91, 24.35], [2.7, 11.28, 24.39], [3.22, 8.58, 23.1], [1.62, 10.62, 21.74], [0.33, 8.21, 21.93], [-1.23, 10.23, 21.92], [3.11, 8.6, 20.5], [5.85, 13.33, 31.82], [4.56, 10.94, 31.7], [2.98, 12.98, 31.7], [-0.91, 5.8, 30.86], [5.32, 9.91, 29.37], [4.81, 12.64, 29.38], [-1.45, 8.54, 29.38], [-0.92, 5.81, 28.21], [5.84, 13.33, 26.91], [4.55, 10.95, 26.91], [2.97, 12.98, 26.91], [-0.91, 5.82, 25.67], [5.31, 9.92, 24.45], [4.8, 12.66, 24.4], [-1.45, 8.55, 24.37], [-0.94, 5.82, 23.1], [5.83, 13.3, 21.73], [4.53, 10.9, 22.06], [3.01, 13.0, 21.99], [-0.69, 5.75, 20.57]], "largest_force_eV_per_A": 0.078}, "notes_on_the_results": {"warnings": ["The joined cell has rearranged, moving an atom of Ni in NiS by 2.2 Å, and another search could end elsewhere.", "The crystals have begun to react or mix, and the values include that. These atoms have lost at least half of their shortest bonds to their own crystal, and are bonded to the other: 4 S of NiS (from Ni to W).", "The comparison with measurements ranked the pairs of endings by their works of separation less the learned potential's costs of cutting their faces, and wasn't repeated with this ranking."]}, "run_times": ["structure search with the learned potential PET-MAD and D3 (188 atoms): 577 s on 16 vCPUs (AMD EPYC).", "r²SCAN+rVV10 relaxation of a slab in our DFT code, 7 runs (80 to 188 atoms): 162 to 2,275 s each on 16 vCPUs (Intel Xeon).", "r²SCAN+rVV10 single point of a slab in our DFT code, 3 runs (188 atoms): 239 to 433 s each on 60 vCPUs (AMD EPYC, Intel Xeon).", "r²SCAN+rVV10 single point of a slab in our DFT code, 4 runs (80 to 108 atoms): 120 to 299 s each on 16 vCPUs (Intel Xeon).", "r²SCAN+rVV10 single points of two or three slabs that differ in their far faces, for the ranking, in our DFT code, 2 runs (18 to 28 atoms): 62 to 105 s each on 16 vCPUs (Intel Xeon)."]}